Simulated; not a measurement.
{"formula": "Sc3RuGa2AlGe2", "space_group": "Amm2", "property": "electric field gradients and quadrupole couplings", "method": {"name": "r²SCAN", "program": "dft", "known_error": "In our tests on 74 crystals, 83 quadrupole couplings of various elements lay typically 10% from the measured ones, and within 25% four times in five, though small ones can be far off."}, "notes": ["The gradients are for atoms at rest. Vzz is the tensor's principal value of largest size. A coupling is the size of eQVzz/h, for the isotope's tabulated quadrupole moment Q (Stone, IAEA, INDC(NDS)-0833, 2021). A site's number counts its element's sites in the structure's order."], "caution": "Some of these results are doubtful; see the notes after them.", "structure": {"cell": {"a": 4.079, "b": 11.568, "c": 6.619}, "sites": [["Sc", "2a", 0, 0, 0], ["Sc", "4d", 0, 0.2091, 0.3749], ["Ru", "2a", 0, 0, 0.5801], ["Ga", "4e", 0.5, 0.12, 0.6986], ["Al", "2b", 0.5, 0, 0.3518], ["Ge", "4e", 0.5, 0.1648, 0.0842]], "relaxed_in": "r²SCAN", "starting_structure": "a calculated one from the Open Quantum Materials Database"}, "values": {"sites": {"Sc1": {"Vzz_1e21_V_per_m2": -1.82, "asymmetry": 0.72, "isotope": "45Sc", "quadrupole_coupling_size_MHz": 9.66, "highest_NQR_line_MHz": 1.96}, "Sc2": {"Vzz_1e21_V_per_m2": -1.71, "asymmetry": 0.92, "isotope": "45Sc", "quadrupole_coupling_size_MHz": 9.07, "highest_NQR_line_MHz": 1.77}, "Ru": {"Vzz_1e21_V_per_m2": 2.08, "asymmetry": 0.94, "isotope": "101Ru", "quadrupole_coupling_size_MHz": 23.1, "highest_NQR_line_MHz": 6.17}, "Ga": {"Vzz_1e21_V_per_m2": -10.3, "asymmetry": 0.46, "isotope": "69Ga", "quadrupole_coupling_size_MHz": 42.5, "highest_NQR_line_MHz": 22.0}, "Al": {"Vzz_1e21_V_per_m2": -3.62, "asymmetry": 0.39, "Vzz_axis": "along a", "isotope": "27Al", "quadrupole_coupling_size_MHz": 12.8, "highest_NQR_line_MHz": 3.74}, "Ge": {"Vzz_1e21_V_per_m2": -6.1, "asymmetry": 0.53, "isotope": "73Ge", "quadrupole_coupling_size_MHz": 28.9, "highest_NQR_line_MHz": 4.71}}}, "ground_state": {"method": "r²SCAN", "program": "dft", "energy_above_hull_meV_per_atom": 5, "magnetic_order": "none"}, "notes_on_the_results": {"notes": ["By Löwdin's projections, Al's p orbital along the axis of Vzz holds 0.96 electrons, and the two across it 0.67 each on average. These counts move charge from anions to cations, so they compare only between sites with like neighbours, and to about 0.03 electron. In our tests such counts followed large changes of a gradient, but not always those of about 10%.", "At Sc1, Sc2, Ru, Ga and Ge, a coarser mesh of k-points may change the gradient by up to a quarter, or by 0.04 × 10²¹ V/m² where it is small.", "Where the asymmetry is near 1, Vzz's sign and axis say little."]}, "run_times": {"this_property": ["r²SCAN single point with electric field gradients, 2 runs (9 atoms): 18 s (1,152 k-points) and 33 s (2,560 k-points) on 16 vCPUs (AMD EPYC).", "r²SCAN single point (9 atoms, 648 k-points): 38 s on 4 vCPUs (AMD EPYC).", "Together these used 16 vCPU-minutes."]}}